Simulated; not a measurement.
{"title": "SiHCl₃(g) → SiHCl₂* + Cl*, at whichever two nearby dimer atoms give the lowest path (bare Ge and bare Ge) on Si(001)-2×1, with its top layer of Ge", "sort": "dissociative adsorption", "process": "epitaxy on Si from the vapour, or its doping, pretreatment or contamination", "equation": "SiHCl₃(g) → SiHCl₂* + Cl*", "surface": "Si(001)-2×1, with its top layer of Ge: rows of dimers, eight to a cell. It is clean. The site is whichever two nearby dimer atoms give the lowest path (Ge and Ge), which are bare. In the equation, * marks a group on the surface.", "molecules": ["trichlorosilane"], "series": [{"series": "dissociative adsorption, as the top layers change (reaction: SiHCl₃(g) → SiHCl₂* + Cl*; crystal: Si; face: (001)-2×1; cover of the other sites: none; site: whichever two nearby dimer atoms give the lowest path)", "what_changes": "the top layers", "here": "with its top layer of Ge, at whichever two nearby dimer atoms give the lowest path (bare Ge and bare Ge)"}, {"series": "dissociative adsorption, as the reaction changes (crystal: Si; face: (001)-2×1; cover of the other sites: none; top layers: with its top layer of Ge; at whichever two nearby dimer atoms give the lowest path (bare Ge and bare Ge))", "what_changes": "the reaction", "here": "SiHCl₃(g) → SiHCl₂* + Cl*"}], "method": {"slab": "The slab has 7 atomic layers, and was built at the bulk's r²SCAN+rVV10 lattice constants. Its lowest two layers are held, as is the underside's ending of H. The top's reconstruction and cover were chosen, and weren't tested against others. For this record DFT relaxed all but the 64 held atoms of the slab's 144 (Ge₁₆Si₉₆H₃₂), in a periodic cell of 15.37 by 15.37 Å at 90° (2.36 nm²) that is 27.5 Å high.", "dft": "Plane-wave PAW DFT in our DFT code, with a cutoff of 510 eV (around which the plane waves fade out), the single k-point (0.25, 0.25), Gaussian smearing of 0.02 eV and a dipole correction. Each gas is one molecule in a box, at the same cutoff. Structures were converged on r²SCAN+rVV10's own forces, to 0.03 eV/Å unless a doubt says otherwise, by our optimiser, in which a learned potential only chooses the next point. Each energy is then a single point with a search for lower electronic states, magnetic ones included. The values in HSE06-D3(BJ), rev-vdW-DF2 and RPBE are such single points on r²SCAN+rVV10's structures, and not those methods' own minima or saddles. RPBE has no dispersion term, so can put a state that dispersion binds, as it does a large adsorbed molecule, far too high.", "search": "Paths were searched with the potential PET-MAD (PET-MAD-S 1.6, learned from r²SCAN without spin), with D3(BJ) added. From 10 choices of reacting atoms it relaxed 112 poses with the bonds half made, tried to climb from 18 of them to saddles, and drove the bonds from 10 other starts, and found 9 paths, repeats included. The choices were of these sorts: the two halves go to the two atoms of one dimer; the two halves go to neighbouring atoms of two dimers in one row; the two halves go to facing atoms of two dimer rows; the two halves go to opposite ends of two neighbouring dimers. 5 of the lowest paths were then tried in DFT. The record gives one that runs downhill from the gas if there is one, and otherwise the lowest, preferring those without side reactions. Each saddle has a negative curvature in DFT, and was followed down on both sides. A lower path, or another reaction altogether, may exist. Any barrier between the gas and the path's start wasn't searched for in DFT.", "zero_point_terms": "They are harmonic, from the vibrations of 11 atoms at and around the reacting bonds, with all the others held. Each is for r²SCAN+rVV10's own states, and needn't suit a method whose value is between others.", "warnings": "The optimiser's points go through the program's interface for dynamics, which can warn of a trajectory's energy whenever the search jumps to an unrelated structure. A real change of electronic state at a given structure shows against its single point, and is then listed as a doubt."}, "known_errors": ["This sort of step missed our check against measurements. Against 3 measured activation energies of hydrides' and HCl's sticking on Si(001) and Ge(001), with zero-point terms added and the lowest of our mechanisms for each, r²SCAN+rVV10 was off by 0.33 eV on average (98% of their mean size), and too low in each. On the same structures the error was 0.26 eV (77%) in HSE06-D3(BJ), 0.21 eV (62%) in rev-vdW-DF2, 0.19 eV (57%) in RPBE. An apparent activation energy of sticking is only a rough measure of the saddle's energy from the gas.", "In 94 random steps of this kind, a second search with two to four times the tries found a path more than 0.1 eV lower, or one with no barrier, in 6, where barriers averaged 1.0 eV. Six slower ones hadn't ended, and neither search can find a mechanism that wasn't among its routes.", "On our structures, mostly of non-metals, VASP's single points repeated 133 of r²SCAN+rVV10's barriers to 0.008 eV on average (1% of their mean size), and 159 reaction energies to 0.012 eV (1%). A finer k-mesh moved such values by under 0.01 eV on average (under 1%), and by 0.17 eV at most.", "Energies are electronic ones, extrapolated to no smearing, with no zero-point, thermal or entropy terms and no spin–orbit coupling. They hold for this slab and coverage, and the slab's size wasn't varied for this case."], "reacting_bonds": {"site_and_mechanism": "the two halves go to the two atoms of one dimer", "bonds_to_form": ["Si145–Ge12", "Cl146–Ge11"], "bonds_to_break": ["Si145–Cl146"]}, "outcome": "One saddle was found on the path.", "values": [{"quantity": "barrier", "definition": "The energy of the saddle less that of the path's start.", "eV": {"r²SCAN+rVV10": 0.37, "HSE06-D3(BJ)": 0.37, "rev-vdW-DF2": 0.39, "RPBE": 0.51}, "agreement": "The slab's 3 methods with dispersion span 0.02 eV, or 5% of r²SCAN+rVV10's value.", "zero_point_term_to_add_eV": {"r²SCAN+rVV10": -0.02}}, {"quantity": "saddle's energy from the gas", "definition": "The energy of the saddle less that of the reactants apart. It's negative where the saddle lies below the gas's level.", "eV": {"r²SCAN+rVV10": -0.05, "HSE06-D3(BJ)": -0.19, "rev-vdW-DF2": 0.0, "RPBE": 0.67}, "agreement": "The slab's 3 methods with dispersion span 0.19 eV. RPBE, without dispersion, has the opposite sign to r²SCAN+rVV10.", "zero_point_term_to_add_eV": {"r²SCAN+rVV10": -0.01}}, {"quantity": "reverse barrier", "definition": "The energy of the saddle less that of the path's end.", "eV": {"r²SCAN+rVV10": 1.61, "HSE06-D3(BJ)": 1.72, "rev-vdW-DF2": 1.47, "RPBE": 1.35}, "agreement": "The slab's 3 methods with dispersion span 0.25 eV, or 16% of r²SCAN+rVV10's value.", "zero_point_term_to_add_eV": {"r²SCAN+rVV10": -0.02}}, {"quantity": "largest rise", "definition": "Each method's own largest rise from one state to a later one, between the reactants and the products, among the states that it calculated. In r²SCAN+rVV10 it's from the path's start to the saddle.", "eV": {"r²SCAN+rVV10": 0.37, "HSE06-D3(BJ)": 0.37, "rev-vdW-DF2": 0.39, "RPBE": 0.67}, "agreement": "The slab's 3 methods with dispersion span 0.02 eV, or 5% of r²SCAN+rVV10's value.", "zero_point_term_to_add_eV": {"r²SCAN+rVV10": -0.02}}, {"quantity": "adsorption energy", "definition": "The energy of the path's start less that of the reactants apart. It's negative where the gas binds, before it reacts. Only places near the reacting sites were searched.", "eV": {"r²SCAN+rVV10": -0.42, "HSE06-D3(BJ)": -0.55, "rev-vdW-DF2": -0.39, "RPBE": 0.15}, "agreement": "The slab's 3 methods with dispersion agree on the sign, and span 0.16 eV, or 38% of r²SCAN+rVV10's value. RPBE, without dispersion, has the opposite sign to r²SCAN+rVV10.", "zero_point_term_to_add_eV": {"r²SCAN+rVV10": 0.01}}, {"quantity": "reaction energy", "definition": "The energy of the path's end less that of the reactants apart. It's negative where the step releases energy. The product is the minimum in which this path ends, and may not be the lowest.", "eV": {"r²SCAN+rVV10": -1.66, "HSE06-D3(BJ)": -1.9, "rev-vdW-DF2": -1.47, "RPBE": -0.68}, "agreement": "The slab's 3 methods with dispersion agree on the sign, and span 0.43 eV, or 26% of r²SCAN+rVV10's value. RPBE, without dispersion, has the same sign as r²SCAN+rVV10.", "zero_point_term_to_add_eV": {"r²SCAN+rVV10": 0.01}}], "rate_constants": {"about": "log₁₀ of rates in s⁻¹ over one saddle at one site, by harmonic transition-state theory. Each takes its method's energies, and r²SCAN+rVV10's quantum vibrations of the atoms that the zero-point terms cover, with those under 50 cm⁻¹ raised to that. The spread is that of the methods with dispersion. It isn't the whole error, since tunnelling, other paths, anharmonic motion and the other atoms' entropy are left out. None is given where a barrier is too low for the theory, or from a molecule that the method binds by under 3kT. They haven't been checked against measurements, and aren't rates of growth or etching.", "tables": [{"of": "From the gas over the saddle. It's for a free site and an ideal gas at 1 Torr, and holds while adsorbed molecules mostly desorb again. None is given where they would mostly fill the site.", "rates": [{"celsius": 400, "log10_per_second": {"r²SCAN+rVV10": 0.7, "HSE06-D3(BJ)": 1.7, "rev-vdW-DF2": 0.3, "RPBE": -4.6}, "spread_in_decades": 1.4}, {"celsius": 600, "log10_per_second": {"r²SCAN+rVV10": 0.8, "HSE06-D3(BJ)": 1.6, "rev-vdW-DF2": 0.5, "RPBE": -3.3}, "spread_in_decades": 1.1}, {"celsius": 800, "log10_per_second": {"r²SCAN+rVV10": 0.9, "HSE06-D3(BJ)": 1.6, "rev-vdW-DF2": 0.7, "RPBE": -2.4}, "spread_in_decades": 0.9}, {"celsius": 1000, "log10_per_second": {"r²SCAN+rVV10": 1.0, "HSE06-D3(BJ)": 1.6, "rev-vdW-DF2": 0.8, "RPBE": -1.8}, "spread_in_decades": 0.8}]}, {"of": "From the path's start over the saddle. The molecule can desorb instead, so this doesn't rank gases by how readily they react.", "rates": [{"celsius": 400, "log10_per_second": {"r²SCAN+rVV10": 9.0, "HSE06-D3(BJ)": 9.0, "rev-vdW-DF2": 8.8, "RPBE": null}, "spread_in_decades": 0.2}, {"celsius": 600, "log10_per_second": {"r²SCAN+rVV10": 9.6, "HSE06-D3(BJ)": 9.6, "rev-vdW-DF2": 9.5, "RPBE": null}, "spread_in_decades": 0.1}, {"celsius": 800, "log10_per_second": {"r²SCAN+rVV10": 10.0, "HSE06-D3(BJ)": 10.0, "rev-vdW-DF2": 9.9, "RPBE": null}, "spread_in_decades": 0.1}, {"celsius": 1000, "log10_per_second": {"r²SCAN+rVV10": 10.3, "HSE06-D3(BJ)": 10.3, "rev-vdW-DF2": 10.2, "RPBE": null}, "spread_in_decades": 0.1}]}, {"of": "Backwards from the path's end over the saddle.", "rates": [{"celsius": 400, "log10_per_second": {"r²SCAN+rVV10": 0.2, "HSE06-D3(BJ)": -0.6, "rev-vdW-DF2": 1.2, "RPBE": 2.2}, "spread_in_decades": 1.8}, {"celsius": 600, "log10_per_second": {"r²SCAN+rVV10": 2.9, "HSE06-D3(BJ)": 2.3, "rev-vdW-DF2": 3.7, "RPBE": 4.5}, "spread_in_decades": 1.4}, {"celsius": 800, "log10_per_second": {"r²SCAN+rVV10": 4.7, "HSE06-D3(BJ)": 4.2, "rev-vdW-DF2": 5.3, "RPBE": 5.9}, "spread_in_decades": 1.1}, {"celsius": 1000, "log10_per_second": {"r²SCAN+rVV10": 5.8, "HSE06-D3(BJ)": 5.4, "rev-vdW-DF2": 6.4, "RPBE": 6.9}, "spread_in_decades": 1.0}]}]}, "notes": ["A separate search over sites and conformers found no product of this equation alone that lies more than 0.05 eV below this path's."], "states": {"about": "All of these are r²SCAN+rVV10's, unless a key names another method. An atom's number is its place in the cell, and a bonded neighbour is any atom within about 1.3 times the sum of the covalent radii, which at a saddle can be a mere contact. Energies count from the surface before the step, with any arriving gas far away. An imaginary wavenumber is from DFT's curvature along a direction that the optimiser's model gave, so its size is a lower limit. Stiff vibrations are the harmonic ones above 1300 cm⁻¹, of the atoms around the reacting bonds alone. Bader's charges are left out where their basins were doubtful, and on a slab with covalent bonds between like atoms, where their signs can mislead. Löwdin's are on another scale, and are too positive by the electrons that their orbitals miss, as their mean shows. A slab's gap and edges are those of the whole thin slab at its k-points, surface states and underside included, so they aren't the material's own. Those points omit Γ, so they can overstate even the slab's gap, and serve only to compare states. Where a molecule has no bound empty level, its LUMO is a state of its box. The dipole is the whole cell's, and is positive where its positive end is on top.", "in_order": [{"state": "the surface before the step", "is": "a minimum", "bonded_neighbours_Å": {"Ge11": "Si23 2.37, Si27 2.37, Ge12 2.52", "Ge12": "Si24 2.45, Si28 2.46, Ge11 2.52"}, "loewdin_charges_e": {"Ge11": 0.19, "Ge12": -0.14, "mean of all atoms": 0.04}, "gap_eV": {"r²SCAN+rVV10": 0.88, "HSE06-D3(BJ)": 1.3}, "band_edges_from_the_vacuum_eV": {"r²SCAN+rVV10": {"highest_filled": -5.35, "lowest_empty": -4.47}, "HSE06-D3(BJ)": {"highest_filled": -5.51, "lowest_empty": -4.21}}, "dipole_e_Å": -0.07}, {"state": "the arriving gas", "is": "a molecule of SiHCl₃", "lengths_Å": {"Si145–Cl146": 2.03}, "stiff_vibrations_per_cm": [2303], "bonded_neighbours_Å": {"Si145": "H149 1.47, Cl148 2.03, Cl146 2.03, Cl147 2.03", "Cl146": "Si145 2.03"}, "loewdin_charges_e": {"Si145": 1.09, "Cl146": -0.22, "mean of all atoms": 0.07}, "homo_lumo_gap_eV": {"r²SCAN+rVV10": 7.45, "HSE06-D3(BJ)": 8.21}}, {"state": "the path's start", "is": "a minimum", "energy_eV": -0.42, "lengths_Å": {"Si145–Ge12": 3.95, "Cl146–Ge11": 2.88, "Si145–Cl146": 2.07}, "stiff_vibrations_per_cm": [2306], "bonded_neighbours_Å": {"Ge11": "Si27 2.37, Si23 2.37, Ge12 2.54", "Ge12": "Si28 2.45, Si24 2.46, Ge11 2.54", "Si145": "H149 1.46, Cl147 2.02, Cl148 2.02, Cl146 2.07", "Cl146": "Si145 2.07"}, "loewdin_charges_e": {"Ge11": 0.17, "Ge12": -0.18, "Si145": 1.07, "Cl146": -0.15, "mean of all atoms": 0.04}, "gap_eV": {"r²SCAN+rVV10": 0.9, "HSE06-D3(BJ)": 1.31}, "dipole_e_Å": 0.09}, {"state": "the saddle", "is": "a saddle", "energy_eV": -0.05, "lengths_Å": {"Si145–Ge12": 2.7, "Cl146–Ge11": 2.52, "Si145–Cl146": 2.2}, "angles_deg": {"Cl146–Si145–Ge12": 85, "Si145–Cl146–Ge11": 100}, "imaginary_wavenumber_per_cm": 33, "stiff_vibrations_per_cm": [2088], "bonded_neighbours_Å": {"Ge11": "Si23 2.37, Si27 2.37, Ge12 2.48, Cl146 2.52", "Ge12": "Si24 2.40, Si28 2.40, Si145 2.70, Ge11 2.48", "Si145": "H149 1.49, Cl147 2.06, Cl148 2.09, Cl146 2.20, Ge12 2.70", "Cl146": "Si145 2.20, Ge11 2.52"}, "loewdin_charges_e": {"Ge11": 0.18, "Ge12": -0.15, "Si145": 0.93, "Cl146": -0.11, "mean of all atoms": 0.04}, "gap_eV": {"r²SCAN+rVV10": 0.94, "HSE06-D3(BJ)": 1.35}, "dipole_e_Å": -0.43}, {"state": "the path's end", "is": "a minimum", "energy_eV": -1.66, "lengths_Å": {"Si145–Ge12": 2.36, "Cl146–Ge11": 2.2, "Si145–Cl146": 4.26}, "stiff_vibrations_per_cm": [2245], "bonded_neighbours_Å": {"Ge11": "Cl146 2.20, Si27 2.39, Si23 2.39, Ge12 2.50", "Ge12": "Si145 2.36, Si28 2.38, Si24 2.39, Ge11 2.50", "Si145": "H149 1.48, Cl148 2.06, Cl147 2.07, Ge12 2.36", "Cl146": "Ge11 2.20"}, "loewdin_charges_e": {"Ge11": 0.28, "Ge12": -0.11, "Si145": 0.83, "Cl146": -0.27, "mean of all atoms": 0.04}, "gap_eV": {"r²SCAN+rVV10": 0.94, "HSE06-D3(BJ)": 1.35}, "dipole_e_Å": -0.22}]}, "structures": {"about": "Positions in Å of the reacting groups and the atoms that hold them, with the vacuum along +z. The slab is periodic in its plane, so two bonded atoms may be printed a cell apart. The minima and saddles are r²SCAN+rVV10's.", "the path's start": "Ge11 8.58 7.68 14.64; Ge12 11.00 7.70 15.41; Si23 7.77 5.63 13.77; Si24 11.45 5.90 13.79; Si27 7.77 9.74 13.78; Si28 11.45 9.49 13.79; Si145 8.55 6.87 18.40; Cl146 7.12 7.62 17.12; Cl147 9.59 8.43 19.16; Cl148 7.59 5.87 19.87; H149 9.42 5.97 17.64", "the saddle": "Ge11 8.45 7.68 14.66; Ge12 10.89 7.69 15.14; Si23 7.75 5.60 13.77; Si24 11.47 5.83 13.74; Si27 7.75 9.77 13.78; Si28 11.47 9.57 13.76; Si145 10.31 6.96 17.67; Cl146 8.26 7.59 17.17; Cl147 11.57 8.43 18.36; Cl148 9.70 6.17 19.51; H149 10.75 5.67 17.06", "the path's end": "Ge11 8.29 7.70 14.90; Ge12 10.79 7.71 14.98; Si23 7.78 5.64 13.79; Si24 11.46 5.79 13.74; Si27 7.77 9.74 13.78; Si28 11.44 9.60 13.68; Si145 11.81 8.02 17.09; Cl146 7.56 7.71 16.97; Cl147 13.77 7.37 17.01; Cl148 11.81 10.04 17.51; H149 11.19 7.35 18.25"}, "run_times": ["relaxations with the learned potential PET-MAD and D3(BJ) (144 atoms): 23 s on 8 vCPUs (Intel Xeon).", "r²SCAN+rVV10 relaxation in our DFT code, with the learned potential PET-MAD choosing the steps, 8 runs (144 to 149 atoms): 54 to 198 s each on 16 vCPUs (AMD EPYC, Intel Xeon).", "r²SCAN+rVV10 single point in our DFT code, with a search for lower electronic states, 11 runs (144 to 149 atoms): 71 to 255 s each on 16 vCPUs (AMD EPYC, Intel Xeon).", "search for the step's paths with the learned potential PET-MAD and D3(BJ) (149 atoms): 2,685 s on 16 vCPUs (AMD EPYC).", "r²SCAN+rVV10 relaxation of a molecule in our DFT code, with the learned potential PET-MAD choosing the steps (5 atoms): 15 s on 8 vCPUs (AMD EPYC).", "r²SCAN+rVV10 single point of a molecule in our DFT code, with a search for lower electronic states (5 atoms): 18 s on 8 vCPUs (AMD EPYC).", "r²SCAN+rVV10 search for saddles and their ends in our DFT code, with the learned potential PET-MAD choosing the steps (149 atoms): 1,241 s on 16 vCPUs (AMD EPYC).", "rev-vdW-DF2 single point of a molecule in our DFT code, with a search for lower electronic states (5 atoms): 12 s on 8 vCPUs (AMD EPYC).", "RPBE single point of a molecule in our DFT code, with a search for lower electronic states (5 atoms): 7 s on 8 vCPUs (AMD EPYC).", "HSE06-D3(BJ) single point of a molecule in our DFT code, with a search for lower electronic states (5 atoms): 16 s on 8 vCPUs (AMD EPYC).", "rev-vdW-DF2 single point in our DFT code, with a search for lower electronic states (144 atoms): 69 s on 16 vCPUs (AMD EPYC).", "RPBE single point in our DFT code, with a search for lower electronic states (144 atoms): 60 s on 16 vCPUs (AMD EPYC).", "HSE06-D3(BJ) single point in our DFT code, with a search for lower electronic states (144 atoms): 22 s on one H200.", "rev-vdW-DF2 single points on 3 structures in our DFT code, with a search for lower electronic states (149 atoms): 305 s on 16 vCPUs (AMD EPYC).", "RPBE single points on 3 structures in our DFT code, with a search for lower electronic states (149 atoms): 239 s on 16 vCPUs (AMD EPYC).", "HSE06-D3(BJ) single points on 3 structures in our DFT code, with a search for lower electronic states (149 atoms): 75 s on one H200.", "r²SCAN+rVV10 force constants by finite differences in our DFT code, 4 runs (144 to 149 atoms): 450 to 1,131 s each on 16 vCPUs (AMD EPYC).", "r²SCAN+rVV10 force constants by finite differences in our DFT code (5 atoms): 65 s on 8 vCPUs (AMD EPYC).", "search for the lowest product with the learned potential PET-MAD and D3(BJ) (149 atoms): 487 s on 16 vCPUs (AMD EPYC)."]}